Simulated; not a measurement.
{"formula": "C4H11BBrF4N", "space_group": "P2_1/m", "property": "refractive index and optical absorption", "method": {"name": "r²SCAN+rVV10 by independent particles, moved to HSE06's gap, without excitons, local fields, phonons or spin–orbit coupling", "program": "dft", "known_error": "In our tests on three crystals of molecules or rare-gas atoms the refractive index was 6 to 9% too high, partly because their relaxed cells are denser than the measured ones."}, "notes": ["The onsets rest on HSE06's gap, which is too narrow in such crystals, and leave out excitons, which lower a real edge and so take back much of that error, or reverse it. In our two tests, that gap lay 0.3 and 0.4 eV above the measured edge of absorption.", "Coordinates of k are in the reciprocal axes of the conventional cell.", "The remaining notes are on the crystal's structure and ground state.", "In a crystal of molecules, the gap in r²SCAN+rVV10 was typically 35 to 45% narrower than by G₀W₀ in our tests."], "values": {"refractive_index_at_long_wavelengths": 1.54, "electronic_permittivity": 2.36, "refractive_index_at_589_nm": 1.55, "refractive_index_at_589_nm_by_polarisation": {"at 46° from a": 1.52, "along b": 1.52, "at 31° from c": 1.6}, "birefringence_at_long_wavelengths": 0.081, "birefringence_at_589_nm": 0.086, "abbe_number": 74, "onset_of_direct_absorption_at_1_per_μm_eV": 6.95, "onset_above_band_gap_eV": 0.28, "onset_of_direct_absorption_at_10_per_μm_eV": 9.09, "direct_absorption_at_589_nm_per_μm": 0, "efficiency_of_an_ideal_solar_cell_0.5_μm_thick_by_direct_absorption_percent": 0.0}, "structure": {"cell": {"a": 5.802, "b": 7.572, "c": 9.292, "beta": 104.76}, "sites": [["C", "2e", 0.1435, 0.25, 0.3866], ["C", "2e", 0.2171, 0.25, 0.1435], ["C", "4f", 0.1272, 0.5881, 0.8198], ["H", "2e", 0.134, 0.25, 0.0248], ["H", "4f", 0.0127, 0.0273, 0.7945], ["H", "4f", 0.2105, 0.5971, 0.9384], ["H", "4f", 0.2505, 0.1308, 0.4127], ["H", "4f", 0.2604, 0.5837, 0.7564], ["H", "4f", 0.3238, 0.1316, 0.176], ["B", "2e", 0.5525, 0.25, 0.7586], ["N", "2e", 0.0223, 0.25, 0.2234], ["Br", "2e", 0.9193, 0.25, 0.5088], ["F", "2e", 0.4078, 0.25, 0.8578], ["F", "2e", 0.7936, 0.25, 0.8415], ["F", "4f", 0.4883, 0.5986, 0.3311]], "relaxed_in": "r²SCAN+rVV10", "starting_structure": "a measured one from the Crystallography Open Database"}, "ground_state": {"method": "r²SCAN+rVV10", "program": "dft", "energy_above_hull_meV_per_atom": 107, "magnetic_order": "none"}, "notes_on_the_results": {"notes": ["Every transition is moved up by 1.07 eV, which makes the least direct gap 6.70 eV, as in HSE06. The band gap in HSE06 is 6.67 eV, and without phonons nothing is absorbed between the two.", "The transition across r²SCAN+rVV10's least direct gap, at the zone-boundary point k = (0.5, 0, −0.5), is forbidden or nearly so: its Kane energy 2|p|²/m is under 0.01 eV. The first transition at that point whose mean Kane energy is 1 eV or more lies 2.38 eV higher.", "Some polarisation reaches 1 per μm at 6.85 eV, and at 7.32 eV all of them do, a spread of 0.47 eV. The first polarisation lies along b and the last at 37° from c, 90° apart. In between, the strongest absorption falls back to 1.2 per μm, at 7.19 eV.", "Up to 14 eV, the mean ε₂, smoothed by 0.1 eV, has peaks of 2.9 at 9.4 eV and 2.6 at 10.0 eV.", "The remaining notes are on the crystal's structure and ground state.", "Its volume ends 6% smaller than in the measured structure from which it began. The calculation leaves out thermal and zero-point expansion."]}, "run_times": {"this_property": ["HSE06 single point with band energies (44 atoms, 16 k-points, bands at 4 k-points): 20 s on 16 vCPUs (Intel Xeon).", "r²SCAN+rVV10 single point with independent-particle optics (44 atoms, 54 k-points, 176 bands, k·p interpolation between the k-points): 38 s on 16 vCPUs (AMD EPYC).", "r²SCAN+rVV10 single point with independent-particle optics (44 atoms, 54 k-points, 1 k-point for the optics, 74 empty bands): 13 s on 16 vCPUs (AMD EPYC).", "Together these used 19 vCPU-minutes."]}}